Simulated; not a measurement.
{"formula": "La6InBi2Te3", "space_group": "C2/m", "property": "relaxed structure and formation energy", "method": {"name": "r²SCAN+rVV10", "program": "dft"}, "notes": ["A learned potential took the relaxation's first steps, and DFT finished it. No distortion of lower symmetry was looked for, except any that an order of spins or orbitals brings, so the crystal may be unstable against one.", "The values with spin–orbit coupling rest on a further run, with no atom moved. All the others leave it out.", "The hull is built from a list of measured and predicted phases of these elements, in the same method. Most of those were relaxed by a learned potential and then loosely by DFT, which in a few left the potential's cell as it was.", "Without spin–orbit coupling, which lowers free atoms of Tl, Pb, Bi and Po, the cohesive energy is too high.", "The states at the Fermi level are averaged over about 0.1 eV.", "A label such as La1 counts that element's sites, in the structure's order.", "Our list of phases has no other structure of this formula, so none was compared."], "values": {"formation_energy_eV_per_atom": -1.454, "energy_above_hull_meV_per_atom": 31, "cohesive_energy_eV_per_atom": 4.84, "band_gap_eV": 0.0, "states_at_fermi_level_per_eV_per_atom": 0.37, "unenhanced_sommerfeld_coefficient_mJ_per_K2_per_mol_of_atoms": 0.87, "density_g_per_cm3": 6.9, "volume_Å3_per_atom": 35.06, "magnetic_order": "none", "formation_energy_with_spin_orbit_eV_per_atom": -1.448, "band_gap_with_spin_orbit_eV": 0.0, "states_at_fermi_level_with_spin_orbit_per_eV_per_atom": 0.37, "dimensions_of_bonding": 3, "is_polar": false, "nearest_neighbours_Å": {"La–In": 3.21, "La–Bi": 3.25, "La–Te": 3.28}, "neighbours": {"La1": "1 In at 3.21 Å, 2 Bi at 3.27 Å and 3 Te (2 at 3.29 and 1 at 3.30 Å)", "La2": "3 Bi (2 at 3.25 and 1 at 3.26 Å) and 3 Te (2 at 3.28 and 1 at 3.29 Å)", "La3": "2 In at 3.24 Å, 1 Bi at 3.29 Å and 3 Te (2 at 3.30 and 1 at 3.32 Å)", "In": "6 La (2 at 3.21 and 4 at 3.24 Å) [octahedron]", "Bi": "6 La at 3.25 to 3.29 Å [octahedron]", "Te1 and Te2": "6 La at 3.28 to 3.32 Å [TeLa₆ octahedron]"}, "lowest_mixture_of_other_formulas": [{"formula": "La2BiTe", "space_group": "I4_1/amd", "share_of_atoms": 0.667, "formation_energy_eV_per_atom": -1.598, "structure_is_from": "Alexandria"}, {"formula": "La4InTe3", "space_group": "I4/mmm", "share_of_atoms": 0.222, "formation_energy_eV_per_atom": -1.556, "structure_is_from": "Alexandria"}, {"formula": "LaIn", "space_group": "I4/mmm", "share_of_atoms": 0.111, "formation_energy_eV_per_atom": -0.664, "structure_is_from": "our own calculations"}], "energy_above_that_mixture_meV_per_atom": 31}, "structure": {"cell": {"a": 20.163, "b": 4.602, "c": 9.303, "beta": 102.91}, "sites": [["La", "4i", 0.1632, 0, 0.0835], ["La", "4i", 0.1672, 0, 0.5817], ["La", "4i", 0.5, 0, 0.245], ["In", "2a", 0, 0, 0], ["Bi", "4i", 0.3329, 0, 0.665], ["Te", "2c", 0, 0, 0.5], ["Te", "4i", 0.3313, 0, 0.1666]], "relaxed_in": "r²SCAN+rVV10", "before_relaxation": {"source": "a calculated one from the Alexandria database", "space_group": "C2/m", "cell": {"a": 20.219, "b": 4.607, "c": 9.348, "beta": 102.82}, "sites": [["La", "4i", 0.1644, 0, 0.0831], ["La", "4i", 0.1671, 0, 0.5829], ["La", "4i", 0.4998, 0, 0.2475], ["In", "2a", 0, 0, 0], ["Bi", "4i", 0.3331, 0, 0.6653], ["Te", "2c", 0, 0, 0.5], ["Te", "4i", 0.3317, 0, 0.1665]]}}, "notes_on_the_results": {"notes": ["Through its 3 Te, each La shares edges with 3 La, and corners with 9 La (La–Te–La 88 to 180°). That count leaves out In and Bi.", "The formation energy is relative to double hcp La, fcc In, rhombohedral Bi and trigonal Te.", "No lower state came from starting with parallel spins."], "on_the_method": {"known_error": "On compounds with a large volume per atom in our tests, it missed measured formation enthalpies by 0.06 eV per atom and volumes by 1.7% on average. Its competing phases and elements may have used any of our builds. Put on one zero, their energies agreed within 0.13 meV per atom in nine of ten, but about one magnetic run in fifty ended in another state."}}, "run_times": {"relaxation_and_ground_state": ["The learned potential PET-MAD, first guess at the structure, which DFT may not use (12 atoms): 12 s on 4 vCPUs (AMD EPYC).", "r²SCAN+rVV10 single point (12 atoms, 25 k-points, spin-polarised): 34 s on 4 vCPUs (AMD EPYC).", "r²SCAN+rVV10 single point, 3 runs (12 atoms, 96 k-points, light settings): from 8 s to 16 s (spin-polarised) on 16 vCPUs (AMD EPYC), summing to 39 s.", "r²SCAN+rVV10 relaxation, 2 runs (12 atoms): 24 s (96 k-points, 6 steps) and 35 s (240 k-points, 4 steps) on 16 vCPUs (AMD EPYC).", "r²SCAN+rVV10 single point with band energies (12 atoms, 120 k-points, bands at 182 k-points): 36 s on 16 vCPUs (AMD EPYC).", "r²SCAN+rVV10 single point with density of states (12 atoms, 64 k-points, 512-point k-mesh for the density of states): 21 s on 16 vCPUs (AMD EPYC).", "r²SCAN+rVV10+SOC single point with density of states (12 atoms, 64 k-points, 512-point k-mesh for the density of states): 85 s on 16 vCPUs (AMD EPYC).", "Together these used 67 vCPU-minutes."]}}